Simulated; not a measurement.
{"formula": "Sr3FeMoO7", "space_group": "I4mm", "property": "relaxed structure and formation energy", "method": {"name": "r²SCAN+U (U = 2.5 eV on Fe and 2.7 eV on Mo)", "program": "dft", "known_error": "On oxides and halides with a U in our tests, it missed measured formation enthalpies by 0.03 eV per atom and volumes by 1% on average. Its competing phases and elements may have used any of our builds. Put on one zero, their energies agreed within 0.13 meV per atom in nine of ten, but about one magnetic run in fifty ended in another state."}, "notes": ["The hull is built from a list of measured and predicted phases of these elements, in the same method. Most of those were relaxed by a learned potential and then loosely by DFT, which in a few left the potential's cell as it was.", "The energies of the metals with a U, and of O₂, F₂ and Cl₂, each have a shift that is fitted to measured formation enthalpies.", "A label such as Sr1 counts that element's sites, in the structure's order.", "The formation energy is relative to fcc Sr (ferromagnetic in r²SCAN, unlike the real metal; the moments lower that metal by about 8 meV per Sr atom), Fe's fitted energy, Mo's fitted energy and O₂'s fitted energy.", "Our list of phases has no other structure of this formula, so none was compared.", "The relaxed crystal is itself among the listed phases, one from the Materials Project.", "Its gap is called direct or indirect in the zone of the magnetic cell, which is twice as large as the crystal's primitive cell and folds its bands.", "The gap in r²SCAN+U may be too narrow, but a U on Mo or W can also open a gap in a crystal that is really a metal.", "r²SCAN+U can choose the wrong magnetic order, or give one to a crystal that really has none."], "caution": "Some of these results are doubtful; see the notes after them.", "structure": {"cell": {"a": 3.968, "c": 20.563}, "sites": [["Sr", "2a", 0, 0, 0], ["Sr", "2a", 0, 0, 0.1684], ["Sr", "2a", 0, 0, 0.3666], ["Fe", "2a", 0, 0, 0.5765], ["Mo", "2a", 0, 0, 0.7786], ["O", "2a", 0, 0, 0.4817], ["O", "2a", 0, 0, 0.6897], ["O", "2a", 0, 0, 0.8737], ["O", "4b", 0, 0.5, 0.0875], ["O", "4b", 0, 0.5, 0.2818]], "relaxed_in": "r²SCAN+U (U = 2.5 eV on Fe and 2.7 eV on Mo)", "before_relaxation": {"source": "a calculated one from the Materials Project", "space_group": "I4mm", "cell": {"a": 4.037, "c": 20.707}, "sites": [["Sr", "2a", 0, 0, 0], ["Sr", "2a", 0, 0, 0.1666], ["Sr", "2a", 0, 0, 0.3654], ["Fe", "2a", 0, 0, 0.5757], ["Mo", "2a", 0, 0, 0.7763], ["O", "2a", 0, 0, 0.4804], ["O", "2a", 0, 0, 0.6865], ["O", "2a", 0, 0, 0.8721], ["O", "4b", 0, 0.5, 0.0859], ["O", "4b", 0, 0.5, 0.2793]]}}, "values": {"formation_energy_eV_per_atom": -2.641, "energy_above_hull_meV_per_atom": 6, "band_gap_eV": 1.06, "gap_is_direct": true, "least_direct_gap_eV": 1.06, "density_g_per_cm3": 5.4, "volume_Å3_per_atom": 13.49, "magnetic_order": "antiferromagnetic", "kind_of_order_is_decided_in_this_method": true, "net_moment_μB_per_formula_unit": 0.0, "dimensions_of_bonding": 3, "is_polar": true, "nearest_neighbours_Å": {"Mo–O": 1.83, "Fe–O": 1.95, "Sr–O": 2.37}, "neighbours": {"Sr1": "9 O (1 at 2.60, 4 at 2.68 and 4 at 2.83 Å)", "Sr2": "12 O (4 at 2.59, 4 at 2.84 and 4 at 3.06 Å) [SrO₁₂ cuboctahedron]", "Sr3": "9 O (1 at 2.37, 4 at 2.64 and 4 at 2.81 Å)", "Fe": "6 O (1 at 1.95, 4 at 2.00 and 1 at 2.33 Å) [FeO₆ octahedron, uneven bonds, angles 83 to 97°]", "Mo": "6 O (1 at 1.83, 1 at 1.96 and 4 at 1.98 Å) [MoO₆ octahedron]", "O1": "1 Fe at 1.95 Å and 5 Sr (1 at 2.37 and 4 at 2.83 Å)", "O2": "1 Mo at 1.83 Å, 1 Fe at 2.33 Å (Mo–O–Fe 180°) and 4 Sr at 2.84 Å", "O3": "1 Mo at 1.96 Å and 5 Sr (1 at 2.60 and 4 at 2.81 Å)", "O4": "2 Fe at 2.00 Å (167° apart) and 4 Sr (2 at 2.59 and 2 at 2.68 Å)", "O5": "2 Mo at 1.98 Å (176° apart) and 4 Sr (2 at 2.64 and 2 at 3.06 Å)"}, "shortest_distances_of_other_pairs_Å": {"Sr–Fe": 3.22, "Sr–Mo": 3.34, "Sr–Sr": 3.46, "Fe–Fe": 3.97, "Mo–Mo": 3.97}, "lowest_mixture_of_other_formulas": [{"formula": "Sr2FeMoO6", "space_group": "P2_1/c", "share_of_atoms": 0.333, "formation_energy_eV_per_atom": -2.558, "structure_is_from": "our own calculations"}, {"formula": "Sr3Fe2O6", "space_group": "I4/mmm", "share_of_atoms": 0.275, "formation_energy_eV_per_atom": -2.55, "structure_is_from": "the Materials Project"}, {"formula": "Sr3MoO6", "space_group": "P1", "share_of_atoms": 0.25, "formation_energy_eV_per_atom": -2.848, "structure_is_by_analogy": true}, {"formula": "Sr4Mo3O10", "space_group": "Pbca", "share_of_atoms": 0.142, "formation_energy_eV_per_atom": -2.695, "structure_is_by_analogy": true}], "energy_above_that_mixture_meV_per_atom": 6}, "notes_on_the_results": {"notes": ["A learned potential took the relaxation's first steps, and DFT finished it. Its relaxation looked for no distortion of lower symmetry, except any that an order of spins or orbitals brings. A separate calculation of its harmonic phonons, in the same method, gave an imaginary mode. That may mean that the crystal would distort at 0 K, but in a metal or a magnet it can also be only an error of that calculation. These values are for the structure as given.", "Through its 9 O, Sr1 shares faces with 5 Sr and 4 Fe, edges with 4 Sr, and corners with 8 Sr and 1 Mo. Through its 12 O, Sr2 shares faces with 6 Sr, 4 Fe and 4 Mo, and corners with 12 Sr. Through its 9 O, Sr3 shares faces with 5 Sr and 4 Mo, edges with 4 Sr, and corners with 8 Sr and 1 Fe. Through its 6 O, Fe shares faces with 8 Sr, and corners with 1 Sr, 4 Fe (Fe–O–Fe 167°) and 1 Mo. Through its 6 O, Mo shares faces with 8 Sr, and corners with 1 Sr, 1 Fe and 4 Mo (Mo–O–Mo 176°).", "Occupations of the d shells' natural orbitals, out of 1 for each spin, with U = 2.5 eV on Fe and 2.7 eV on Mo: Fe, majority 1.00 × 3, 0.99, 0.98 and minority 0.29, 0.24, 0.12 × 2, 0.10; Mo, majority 0.96, 0.41, 0.36 × 2, 0.35 and minority 0.39, 0.35, 0.31 × 2, 0.30.", "The electrons with a U may settle in several states, and this is the lowest that a search found in this cell."]}, "run_times": {"relaxation_and_ground_state": ["r²SCAN+U single point, 11 runs (spin-polarised): from 15 s (12 atoms, 64 k-points) to 27 s (24 atoms, 50 k-points, light settings) on 4 vCPUs (AMD EPYC), summing to 3.8 min.", "r²SCAN+U single point, 6 runs (spin-polarised): from 13 s (24 atoms, 64 k-points, light settings) to 42 s (24 atoms, 128 k-points) on 16 vCPUs (AMD EPYC), summing to 2.2 min.", "r²SCAN+U search for the lowest filling of the orbitals, 2 runs (spin-polarised, light settings): 30 s (24 atoms, 15 k-points) and 2.4 min (12 atoms, 25 k-points) on 4 vCPUs (AMD EPYC).", "r²SCAN+U relaxation, 2 runs (spin-polarised): 20 s (24 atoms, 32 k-points, 7 steps) and 30 s (12 atoms, 256 k-points, 8 steps) on 16 vCPUs (AMD EPYC).", "r²SCAN+U single point (12 atoms, 100 k-points, light settings): 13 s on 4 vCPUs (AMD EPYC).", "r²SCAN+U single point with band energies, 2 runs (24 atoms, 128 k-points, spin-polarised): 47 s (bands at 17 k-points) and 59 s (bands at 58 k-points) on 16 vCPUs (AMD EPYC).", "Together these used 1.7 vCPU-hours."]}}